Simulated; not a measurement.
{"formula": "RbGeH3", "space_group": "P2_1/m", "property": "band gap", "method": {"name": "HSE06, without phonons or spin–orbit coupling, but for the values that name the coupling", "program": "dft", "known_error": "In our tests on 150 semiconductors to which it gave 1 to 4 eV, HSE06 missed the measured gap by 0.3 eV on average, and was up to about 1 eV too narrow in ionic ones."}, "notes": ["Coordinates of k are in the reciprocal axes of the conventional cell."], "structure": {"cell": {"a": 4.961, "b": 5.593, "c": 7.283, "beta": 110.74}, "sites": [["Rb", "2e", 0.1387, 0.25, 0.2508], ["Ge", "2e", 0.3828, 0.25, 0.8187], ["H", "2e", 0.7129, 0.25, 0.8377], ["H", "4f", 0.3061, 0.0434, 0.6553]], "relaxed_in": "r²SCAN", "starting_structure": "a calculated one, made by putting other elements into a structure from the Materials Project or the Crystallography Open Database and relaxing it with the learned potential PET-OMat"}, "values": {"band_gap_eV": 3.17, "gap_type": "indirect", "valence_top_at": "Γ", "conduction_bottom_at": "zone-boundary point k = (0, 0, 0.5)", "least_direct_gap_eV": 3.3, "least_direct_gap_at": "Γ", "band_gap_with_spin_orbit_eV": 3.17}, "ground_state": {"method": "r²SCAN", "program": "dft", "energy_above_hull_meV_per_atom": 0, "band_gap_eV": 2.71, "magnetic_order": "none"}, "notes_on_the_results": {"notes": ["Spin–orbit coupling doesn't change the gap in r²SCAN on this structure, and so is taken not to change HSE06's."]}, "run_times": {"this_property": ["HSE06 single point with band energies (10 atoms, 48 k-points, bands at 3 k-points): 7 s on 16 vCPUs (AMD EPYC).", "r²SCAN+SOC single point with band energies (10 atoms, 48 k-points, with a search for the band edges over many further k-points): 12 s on 16 vCPUs (Intel Xeon).", "Together these used 5.1 vCPU-minutes.", "Of these, the runs added for a study of the band edges with spin–orbit coupling (methods run: r²SCAN+SOC) used 3.2 vCPU-minutes.", "A calculation may also rest on runs that weren't added for it."]}}